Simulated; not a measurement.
{"formula": "Ba2HfO4", "space_group": "I4/mmm", "property": "Seebeck coefficient against doping and temperature", "of": {"carriers": "holes"}, "method": {"name": "Boltzmann equation at a constant relaxation time, on HSE06's bands with spin–orbit coupling, as our own script fitted them to its levels and r²SCAN's", "program": "The DFT code and BoltzTraP2 26.3.1"}, "notes": ["BoltzTraP2 interpolated the bands from 169 k-points that symmetry leaves distinct, and misses further points near the edges by about 2 meV.", "Each mass is that of one parabolic band with as many holes and the same conductivity or Seebeck coefficient.", "The values without an axis are for grains of all orientations side by side.", "While one sign of carrier conducts, the coefficient depends on how the relaxation time changes with energy, and not on its length. The second set of values has scattering in proportion to the density of states, which in doped crystals missed measurements by more, nearly always falling short, and sometimes had the wrong sign.", "Doping only moves the Fermi level in the static crystal's bands, which is crude at 10²¹ per cm³. Phonon drag and polarons are left out, and whether the crystal can be so doped or so heated isn't calculated.", "The remaining notes are on the crystal's structure and ground state.", "The gap in r²SCAN is typically 20 to 30% too narrow, by our tests."], "caution": "Some of these results are doubtful; see the notes after them.", "structure": {"cell": {"a": 4.166, "c": 13.482}, "sites": [["Ba", "4e", 0, 0, 0.3524], ["Hf", "2a", 0, 0, 0], ["O", "4c", 0, 0.5, 0], ["O", "4e", 0, 0, 0.1561]], "relaxed_in": "r²SCAN", "starting_structure": "a calculated one from the Materials Project"}, "values": {"net_doping_per_cm3": [1e+18, 1e+19, 1e+20, 1e+21], "seebeck_coefficient_microvolt_per_K": {"300 K": [681, 483, 288, 116], "600 K": [771, 573, 376, 187], "900 K": [820, 622, 424, 230]}, "seebeck_coefficient_with_scattering_by_density_of_states_microvolt_per_K": {"300 K": [619, 421, 228, 69], "600 K": [710, 512, 315, 129], "900 K": [762, 564, 366, 173]}, "seebeck_coefficient_by_axis_microvolt_per_K": {"a": {"300 K": [668, 470, 275, 106], "600 K": [768, 570, 373, 189], "900 K": [834, 636, 438, 248]}, "c": {"300 K": [688, 490, 295, 121], "600 K": [773, 575, 377, 186], "900 K": [813, 615, 417, 220]}}, "conductivity_over_relaxation_time_1e18_per_ohm_m_s": {"300 K": [0.017, 0.17, 1.7, 15], "600 K": [0.013, 0.13, 1.3, 12], "900 K": [0.01, 0.1, 1.0, 9.4]}, "conductivity_over_relaxation_time_by_axis_1e18_per_ohm_m_s": {"a": {"300 K": [0.0095, 0.095, 0.92, 7.3], "600 K": [0.0068, 0.068, 0.67, 6.0], "900 K": [0.0053, 0.053, 0.53, 5.0]}, "c": {"300 K": [0.032, 0.32, 3.2, 30], "600 K": [0.026, 0.26, 2.6, 24], "900 K": [0.02, 0.2, 2.0, 18]}}, "fermi_level_below_the_valence_band_top_eV": {"300 K": [-0.14, -0.08, -0.02, 0.07], "600 K": [-0.34, -0.23, -0.1, 0.03], "900 K": [-0.58, -0.4, -0.22, -0.03]}, "conductivity_mass_in_electron_masses": {"300 K": [1.6, 1.6, 1.7, 1.9], "600 K": [2.1, 2.1, 2.1, 2.3], "900 K": [2.8, 2.8, 2.8, 3.0]}, "seebeck_mass_in_electron_masses": {"300 K": [4.3, 4.3, 4.3, 4.3], "600 K": [4.3, 4.3, 4.3, 4.3], "900 K": [4.2, 4.2, 4.2, 4.1]}, "highest_power_factor_over_relaxation_time_1e10_W_per_m_K2_s": {"300 K": 21, "600 K": 42, "900 K": 50}, "doping_at_that_power_factor_per_cm3": {"300 K": 6e+20, "600 K": 1e+21, "900 K": 1e+21}, "seebeck_coefficient_at_that_power_factor_microvolt_per_K": {"300 K": 151, "600 K": 187, "900 K": 230}, "gap_of_these_bands_eV": 4.85}, "ground_state": {"method": "r²SCAN", "program": "dft", "energy_above_hull_meV_per_atom": 0, "magnetic_order": "none"}, "notes_on_the_results": {"notes": ["The bands are r²SCAN's, corrected by a fit to HSE06's own levels at 42 k-points. Near the edges the fit misses a point that is left out of it by about 4 meV, on average.", "The bands have a gap of 4.85 eV, against a gap of 3.84 eV in r²SCAN with spin–orbit coupling.", "Within 0.3 eV of their top, the valence bands have maxima at a point near k = (0.27, 0, 0) (4 valleys), at the zone-boundary point k = (0.5, 0.5, 0) (2 valleys, 0.13 eV lower), at the zone-boundary point k = (0, 0, 1) (one valley, 0.14 eV lower), at Γ (one valley, 0.22 eV lower) and further off at other points. Here k is in the reciprocal axes of the conventional cell. Valleys with a barrier of under 15 meV between them count as one.", "The highest power factor is sought among the dopings of 10¹⁷ to 10²¹ per cm³ that give the coefficient the carriers' own sign, and leave the Fermi level within 0.5 eV of the gap. At 600 and 900 K it is still rising at one of those limits."], "on_the_method": {"known_error": "In our only tests with gaps over 1 eV in r²SCAN, on three oxides and TiCoSb, whose gaps reach 2.2 eV, it fell short of all 14 measured coefficients, typically by a third."}}, "run_times": {"this_property": ["r²SCAN+SOC single point with band energies, 2 runs (7 atoms, 72 k-points): 9 s (bands at 48 k-points) and 23 s (bands at 131 k-points) on 16 vCPUs.", "r²SCAN+SOC single point with band energies, 3 runs (7 atoms, 72 k-points): from 14 s (bands at 12 k-points) to 16 s (bands at 19 k-points) on 4 vCPUs (AMD EPYC), summing to 44 s.", "Gaussian-process model of a hybrid's correction to the bands, 3 runs: 1 to 2 s each on 4 vCPUs (Intel Xeon), summing to 4 s.", "HSE06+SOC single point with band energies, 2 runs (7 atoms, 75 k-points, light settings): 63 s (bands at 12 k-points) and 76 s (bands at 18 k-points) on 16 vCPUs (AMD EPYC).", "BoltzTraP2, band interpolation and Boltzmann transport (7 atoms, 11 bands, 169 irreducible k-points): 6 s on 4 vCPUs (Intel Xeon).", "BoltzTraP2, band interpolation and search for valleys (7 atoms, 11 bands, 169 irreducible k-points): 3 s on 4 vCPUs (Intel Xeon).", "Together these used 49 vCPU-minutes."]}}